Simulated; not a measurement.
{"formula": "Bi2In4S9", "space_group": "P-3c1", "property": "point defect", "of": {"defect": "Cr on In's site", "site": ["In", "4d", "1/3", "2/3", 0.0199]}, "method": {"name": "r²SCAN supercell at one k-point, searched from several starting structures in PBEsol, corrected for its size, and set against HSE06's band edges", "program": "VASP 6.6.1, with our DFT code for the band edges and the permittivity, and pydefect 0.10.1 for the correction", "known_error": "Twenty-nine levels of Ti to Cu, nearly all in tetrahedral semiconductors, were 0.2 eV from measured ones on average, but both in gaps of over 3.5 eV were 0.8 too high; formation energies were 0.5 eV off for Schottky and Frenkel pairs, nearly all in halides, and a like calculation of neutral oxygen vacancies was 0.8 eV off."}, "notes": ["The remaining notes are on the crystal's structure and ground state.", "Without spin–orbit coupling, the gap in r²SCAN of a compound of Pb, Bi or Po can be far wider than the real one, as it is in PbTe and Bi₂Te₃.", "With spin–orbit coupling a gap in r²SCAN is usually too narrow, so it needn't be nearer the real one than the gap without."], "caution": "Some of these results are doubtful; see the notes after them.", "structure": {"cell": {"a": 6.765, "c": 18.208}, "sites": [["Bi", "4c", 0, 0, 0.146], ["In", "4d", "1/3", "2/3", 0.0199], ["In", "4d", "1/3", "2/3", 0.3154], ["S", "6f", 0.32, 0, 0.25], ["S", "12g", 0.0343, 0.3829, 0.919]], "relaxed_in": "r²SCAN", "starting_structure": "a calculated one from the Alexandria database"}, "values": {"host_band_gap_eV": 1.95, "stable_charges": [0, -1], "further_charges_may_be_stable": true, "transition_levels": [{"charges": "0/-1", "above_valence_band_eV": 1.76, "below_conduction_band_eV": 0.19}], "formation_energy_with_fermi_level_at_valence_band_top_eV": {"+3": 0.51, "+1": 0.42, "0": 0.27, "-1": 2.04}, "formation_energy_with_fermi_level_in_mid_gap_eV": 0.27, "growth_for_these_energies": {"favours_the_defect": "most", "chemical_potentials_from_elements_at_0_K_eV": {"Cr": -1.51, "In": -0.82}, "in_equilibrium_with": ["the phases into which the crystal would decompose, in its place", "solid In₂S₃ from the Materials Project", "solid Cr₂S₃ from the Materials Project"]}, "unpaired_electrons": {"0": 3, "-1": 4}, "capture_of_a_carrier": {"charge_before": -1, "captures": "hole", "zero_phonon_line_eV": 1.77, "relaxation_energy_eV": 0.32, "mean_phonon_energy_meV": 30, "huang_rhys_factor": 10.6, "classical_barrier_to_nonradiative_capture_eV": 1.61, "emission_peak_if_radiative_eV": 1.44, "emission_width_at_300_K_eV": 0.32}}, "ground_state": {"method": "r²SCAN", "program": "our DFT code", "energy_above_hull_meV_per_atom": 54, "magnetic_order": "none"}, "notes_on_the_results": {"notes": ["Charges from +3 to −3 were calculated, in a supercell of 90 atoms whose images lie 11.7 Å apart. There, at one mean-value k-point, away from Γ, VASP relaxed 41 defect structures with PBEsol, and then, with r²SCAN, the best at each charge that the defect held. A relaxation stops, often at its first step in the second functional, once it is predicted to gain under 4 meV more in the first or 8 meV in the second, and that gain is counted. One that runs out of steps may have up to 50 meV left. The size correction (after Kumagai and Oba) uses a static permittivity of 25 to 29 by axis. Of two sites it is on the one that is lowest at a charge of +3, by 0.44 eV in PBEsol. Its other charges were started only there, and on another site its levels may differ.", "Aligned by the mean electrostatic potential, HSE06's valence-band top lies 0.26 eV below r²SCAN's, and its conduction-band bottom 0.10 eV above r²SCAN's, whose gap is 1.59 eV with the supercell's settings. These values leave out spin–orbit coupling, which narrows the ground state's gap by 0.22 eV. Unless it is said below, a deep level stays put while those edges move, so its depth changes by that edge's shift.", "No positive state was found to be stable in the gap (though the crossing (+1/0) lies only 0.14 eV inside the valence band).", "At a charge of 0, with three unpaired electrons and 89% of the atoms' spin on one Cr, it has 6 S at 2.46 Å, where In had 6 S at 2.59 to 2.70 Å. At a charge of −1, with four unpaired electrons and 87% of the atoms' spin on one Cr, it has 6 S at 2.49 to 2.60 Å, where In had 6 S at 2.59 to 2.70 Å.", "These energies put the crystal 54 meV per atom above its competing phases of other formulas, so it is taken as level with them, which narrows the chemical potentials' range or fixes them.", "At a charge of −1 the defect can capture a hole from the valence-band top, which frees 1.77 eV. The atoms then move, by 2.6 amu^½ Å in mass-weighted distance, and give 0.32 eV to phonons, so the emission peaks at 1.44 eV. Of that relaxation, 0.08 eV is the correction for the cell's size, mostly for the ions' polarisation beyond it. The motion and its forces are only those within the cell. By the forces that set off that motion, the phonons' mean energy is 30 meV, and so the Huang–Rhys factor is 11. That makes the band 0.23 eV wide at half its height in the cold, and 0.32 eV at 300 K. The two states' parabolas cross 1.6 eV up, which is the classical barrier to capture without light. Any error in HSE06's gap passes into these energies. Stiff modes rule the phonons' mean energy, so the Huang–Rhys factor is a lower bound. This isn't the light of a transition within Cr's own d or f shells, which wasn't calculated. In our tests in GaN, this method's emission peaks were 0.15 to 0.9 eV too low.", "Where Cr has a partly filled d or f shell, its levels are less sure, since r²SCAN misplaces such a shell. At a charge of +1 the defect misses being stable only because an empty level with a wide orbital is taken to move with the valence-band top. If that level is really the defect's own, the defect may turn positive in the gap after all.", "With the Fermi level at the valence-band top, the formation energy is 0.90 eV at a charge of +2 and 7.51 eV at −3. By these runs those charges are never stable, and in a larger cell the defect may not keep them.", "No growth is in equilibrium with so unstable a crystal. Its own atoms' chemical potentials are on average 0.05 eV higher than those that are used, and one element's may be many times that, which would shift the formation energies, but not the levels.", "At a charge of +1, where it isn't stable, the last carriers may be the band's own, which only so small a cell holds near the defect. Only the nearest neighbours are listed, so longer bonds may be left out.", "The remaining notes are on the crystal's structure and ground state.", "Another structure of this formula, a measured one (COD 2107395) in space group P2_1/m, lies 48 meV per atom below the crystal.", "The ground state's band edges weren't searched for again with spin–orbit coupling, so its gap with that may be too wide."]}, "run_times": {"this_property": ["Our DFT code, r²SCAN single point (30 atoms, 36 k-points): 20 s on 4 vCPUs (AMD EPYC).", "Our DFT code, HSE06 single point with band energies (30 atoms, 36 k-points, bands at 2 k-points): 3.6 min on 32 vCPUs (AMD EPYC).", "Our DFT code, r²SCAN single point with band energies (30 atoms, 36 k-points, bands at 4 k-points): 18 s on 16 vCPUs (AMD EPYC).", "Our DFT code, r²SCAN DFPT Γ-point phonons, permittivity and Born charges with their ground state (30 atoms, 36 k-points, further k-points of its own for the field's response): 2.3 min on 16 vCPUs (AMD EPYC).", "pydefect, finite-size charge corrections, 50 runs: 2 to 6 s each on 4 vCPUs, summing to 2.1 min.", "Its runs, timed or not, include those on the perfect crystal, and any on an element, but not those behind its hull of competing phases."]}}